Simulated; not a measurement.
{"formula": "RbFePaO5", "space_group": "C2/c", "property": "magnetic ordering temperature, exchange couplings and magnons", "method": {"name": "r²SCAN+U (U = 2.5 eV on Fe) fit to collinear orders' energies, with a classical Monte Carlo", "program": "The DFT code and UppASD 6.0.2", "known_error": "On oxides and fluorides with a U it was mostly too low, and came within a quarter of the measured ordering temperature for 7 of 9 in our first test but only 1 of 11 in a second, where it gave 0.1 to 2 times the measured one, and it was far too high for a ferromagnetic iodide."}, "notes": ["The couplings are from the energies of collinear orders, with the relaxed crystal held. 16 runs were made, in cells of up to 32 atoms. The k-meshes have 36 to 84 points.", "The magnons are from linear spin-wave theory without anisotropy.", "The Curie–Weiss temperature is much rougher than an ordering temperature, and can have the wrong sign where couplings compete.", "A coupling's neighbours are the number of such pairs that an atom of its first site has, on average.", "With the same couplings, quantum spins S would have mean-field and Curie–Weiss temperatures (S + 1)/S times as large as these classical ones.", "With a U the couplings and magnons may still be too strong. Classical spins order too low, which can hide that in the temperature.", "The values leave out spin–orbit coupling.", "The remaining notes are on the crystal's structure and ground state.", "Few compounds of Pa have been made, so a missing competing phase is likelier than usual.", "The ground state's band edges weren't searched for again with spin–orbit coupling, so its gap with that may be too wide. The ground state's two gaps alone don't show whether spin–orbit coupling has inverted the bands.", "In our tests on oxides, the gap in r²SCAN with a U missed measured ones by 0.5 eV on average, and was about as often too wide as too narrow.", "With spin–orbit coupling a gap in r²SCAN+U is usually too narrow, unless the bands are inverted, so it needn't be nearer the real one than the gap without.", "r²SCAN+U can choose the wrong magnetic order, or give one to a crystal that really has none."], "values": {"neel_temperature_K": 34, "mean_field_temperature_K": 59, "curie_weiss_temperature_K": 25, "model_keeps_the_order": true, "magnon_bandwidth_meV": 13, "fastest_magnon_speed_km_per_s": 2.2, "slowest_magnon_speed_km_per_s": 1.0, "mean_spins_with_what_they_induce_μB": {"Fe": 4.0}, "chief_couplings": [{"pair": "Fe–Fe", "distance_Å": 4.08, "neighbours": 2, "spins": "opposed", "J_meV": -2.5}, {"pair": "Fe–Fe", "distance_Å": 5.58, "neighbours": 2, "spins": "parallel", "J_meV": 0.07}, {"pair": "Fe–Fe", "distance_Å": 6.45, "neighbours": 4, "spins": "opposed", "J_meV": 0.14}, {"pair": "Fe–Fe", "distance_Å": 7.41, "neighbours": 2, "spins": "parallel", "J_meV": 5.32}]}, "structure": {"cell": {"a": 7.957, "b": 10.155, "c": 7.962, "beta": 121.21}, "sites": [["Rb", "4e", 0, 0.3362, 0.25], ["Fe", "4e", 0, 0.6924, 0.25], ["Pa", "4a", 0, 0, 0], ["O", "4e", 0, 0.0713, 0.25], ["O", "8f", 0.0894, 0.1958, 0.6364], ["O", "8f", 0.1998, 0.4231, 0.8674]], "relaxed_in": "r²SCAN+U (U = 2.5 eV on Fe)", "starting_structure": "a calculated one from the Alexandria database"}, "ground_state": {"method": "r²SCAN+U", "program": "dft", "energy_above_hull_meV_per_atom": 162, "magnetic_order": "antiferromagnetic"}, "notes_on_the_results": {"notes": ["They are fitted to E = −Σ J e·e over pairs of unit vectors, so a positive J favours parallel spins. There are 7 couplings, out to 8.0 Å, which take in those of longer bonds. Of the couplings, 3 are too small to tell from none, and taken as none. The fit has no separate term for 2 bonds within that reach, the shortest at 7.85 Å, so their couplings are either missing or taken in by others. The fit misses the energies by 0.04 meV per spin, where those energies span 16 meV per spin.", "All of one atom's couplings add up to: Fe +15.2 meV. In such a sum each counts as positive where it favours this order. In the model, parallel spins lie 4.4 meV per spin above this order, with the structure held.", "In the model this order is stable against every small turn, so no spiral, canting or other order lies lower."]}, "run_times": {"this_property": ["r²SCAN+U single point, 16 runs (spin-polarised): from 26 s (16 atoms, 84 k-points) to 2.0 min (32 atoms, 45 k-points) on 16 vCPUs, summing to 17 min.", "UppASD, classical Heisenberg Monte Carlo temperature scan with the model's ground state and spin waves (4 spins and 20 couplings per cell, supercells of some thousands of spins): 22 s on 16 vCPUs (AMD EPYC).", "Together these used 4.6 vCPU-hours."]}}